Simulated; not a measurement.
{"formula": "Ba3Mn2WO9", "space_group": "P-3m1", "property": "orbital make-up of the electronic states", "method": {"name": "r²SCAN+U (U = 1.7 eV on Mn and 3 eV on W), with Löwdin's projections of the states", "program": "our DFT code", "known_error": "In our tests on eleven compounds of Cr to Ni, VASP's U, which acts on other orbitals than our DFT code's, gave the d states 1 to 9 points more of the valence edge, in one made the lowest empty state another band's, and moved the d states' centre up by up to 0.4 eV and the anion's p down by up to 0.6 in the five where those were compared, while another choice of orbitals often changes a share by 10 to 60% of itself."}, "notes": ["Our DFT code projects the states on free atoms' orbitals, made orthogonal by Löwdin's method, and our own script averages over energy, so counts and shares are approximate.", "A shell's centre is the mean energy of the middle 80% of its filled states, over all its element's atoms, and its marks are the means around their 10% and 90% points. Its count includes its share of the bonds, so a formally empty shell has one too.", "What a shell has below the lowest energy that is counted, as in the 2s bands of N, O and F, is left out, so its count can be short.", "Energies are from the Fermi level, and states are counted down to −12 eV, or −17 for Ba 5p. A shell may have gaps between its marks, so its centre is a mean and needn't be a level. Weight in a distant band can pull a mark far out, and the centre too.", "The U lowers the filled states of the shell that it acts on and raises the empty ones, so these figures depend on its size.", "Densities of states are of both spins, and are converged to about 5%, except beside narrow peaks and in dips. Those at the Fermi level are averaged over about 0.1 eV, so beside a steep edge they take in its tail.", "The rest of the states lies in shells that aren't named, such as most elements' outer s, or in no orbital, as between the atoms. Most metals' empty p shells aren't projected on, so their neighbours' counts and shares take in part of that weight.", "The empty d shell of Ba is projected on for the shares, and not for the counts.", "The d shell of Ba is wide enough to take in part of the neighbours' states, so its weight at the Fermi level can be too high.", "These states are calculated without spin–orbit coupling, which would split Ba 5p and W 5d.", "The remaining notes are on the crystal's structure and ground state.", "r²SCAN+U can choose the wrong magnetic order, or give one to a crystal that really has none."], "caution": "The crystal's structure or ground state is in some doubt; see the notes after the results.", "structure": {"cell": {"a": 5.703, "c": 7.02}, "sites": [["Ba", "1a", 0, 0, 0], ["Ba", "2d", "1/3", "2/3", 0.324], ["Mn", "2d", "1/3", "2/3", 0.8448], ["W", "1b", 0, 0, 0.5], ["O", "3e", 0.5, 0, 0], ["O", "6i", 0.1597, 0.8403, 0.6581]], "relaxed_in": "r²SCAN+U (U = 1.7 eV on Mn and 3 eV on W)", "starting_structure": "a calculated one from the Alexandria database"}, "values": {"filled_shells": {"Ba 5p": {"electrons_per_atom": 5.9, "centre_eV": -11.34, "lower_mark_eV": -11.7, "upper_mark_eV": -9.7}, "Mn 3d": {"electrons_per_atom": 5.0, "centre_eV": -3.76, "lower_mark_eV": -5.5, "upper_mark_eV": -1.1}, "W 5d": {"electrons_per_atom": 3.1, "centre_eV": -5.38, "lower_mark_eV": -6.9, "upper_mark_eV": -4.2}, "O 2p": {"electrons_per_atom": 5.1, "centre_eV": -3.28, "lower_mark_eV": -5.8, "upper_mark_eV": -1.5}}, "states_at_the_fermi_level_per_eV_per_atom": 0.025, "mean_states_per_eV_per_atom_in_ranges_from_the_fermi_level": {"−1.5 to 0 eV": 0.3, "−0.3 to 0 eV": 0.07, "0 to 0.3 eV": 0.016, "0 to 1.5 eV": 0.066}, "shares_at_the_fermi_level_percent": {"Mn 3d": 49, "O 2p": 40, "W 5d": 2, "the rest": 8}, "states_at_the_fermi_level_per_eV_per_atom_of_its_element": {"Ba 5d": 0.0, "Mn 3d": 0.092, "W 5d": 0.006, "O 2p": 0.017}}, "ground_state": {"method": "r²SCAN+U", "program": "our DFT code", "energy_above_hull_meV_per_atom": 10, "magnetic_order": "ferromagnetic", "kind_of_order_is_decided_in_this_method": false}, "notes_on_the_results": {"notes": ["Within 1.5 eV of the Fermi level the density of states, per eV and atom and averaged over about 0.1 eV, is highest (1.21) at −1.40 eV. Within 1.5 eV of the Fermi level it is lowest (0.014) at +0.10 eV.", "The remaining notes are on the crystal's structure and ground state.", "The Mn ions lie on a symmetry axis and, by a rough count from the net moment, may have their d level partly filled, and no run started from a Jahn–Teller distortion that alternates from ion to ion. So r²SCAN+U could have missed a gap that needs such a distortion, or an order of the orbitals or charges.", "The electrons with a U may settle in several states, and this is the lowest that a search found in this cell.", "The crystal comes out as a metal with its U, which suits insulators: a U favours moments, and an order of charges or orbitals that would open a gap can be missed."]}, "run_times": {"this_property": ["Our DFT code, r²SCAN+U single point with density of states, 2 runs (15 atoms, 245 k-points, 1,690-point k-mesh for the density of states, spin-polarised): 44 to 57 s each on 16 vCPUs (AMD EPYC).", "Of these, the runs added for the analysis of the shells (methods run: r²SCAN+U) used 12 vCPU-minutes.", "Of these, the runs added for the analysis of the Fermi level (methods run: r²SCAN+U) used 15 vCPU-minutes.", "A calculation may also rest on runs that weren't added for it."]}}